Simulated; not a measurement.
{"formula": "Er2CdS4", "space_group": "Fd-3m", "property": "relaxed structure and ground state", "method": {"name": "r²SCAN+rVV10", "program": "our DFT code", "in_general": "The crystal is relaxed with density functional theory in our DFT code, a plane-wave PAW code, using r²SCAN+rVV10, with spin. That is r²SCAN, a meta-GGA functional, with the nonlocal rVV10 term for dispersion forces. DFT starts from a learned potential's guess (PET-MAD or PET-OMat) where that lies near the starting structure, and from the starting structure too where the guess goes far. A few collinear magnetic orders are tried wherever a moment survives, and the relaxation keeps the starting symmetry unless such an order lowers it. All this is at 0 K, for perfectly ordered crystals, without zero-point energy, spin–orbit coupling or a Hubbard U.", "caveats": ["Holding 4f in the core leaves false steps in formation energy. Beyond La's own error against measurement, our sesquioxides in plain r²SCAN are bound too weakly by 0.4 eV for each Pr, 0.25 for Nd and 0.1 for Sm, and too strongly by up to 0.1 for Tb to Er and 0.2 for Tm.", "The steps are smaller in alloys. The energy above competing phases mostly cancels these steps. A frozen 4f shell overstates the lanthanides' contraction. In our r²SCAN tests against measured cells, insulators' volumes were typically 2% too large with Pr or Nd and 1 to 2% too small with Dy to Tm, against 0.5% too large with Y, La or Lu.", "Our PAW files hold the 4f electrons of Er in the core, as those of a trivalent ion, so its 4f moments and levels are left out unless a method treats that shell by name."]}, "notes": ["Er is calculated as trivalent, with its 4f electrons held in the core, so their moment and levels are left out. Its PAW file is pslibrary's, regenerated by Quantum ESPRESSO 7.5's atomic code with an added f projector that was set by agreement with VASP.", "Holding 4f in the core leaves false steps in formation energy. Beyond La's own error against measurement, our sesquioxides in plain r²SCAN are bound too weakly by 0.4 eV for each Pr, 0.25 for Nd and 0.1 for Sm, and too strongly by up to 0.1 for Tb to Er and 0.2 for Tm. Gd's and Lu's, with 4f in the valence, are 0.15 and 0.2 too weak on that scale. The steps are smaller in alloys. The energy above competing phases mostly cancels these steps. A frozen 4f shell overstates the lanthanides' contraction. In our r²SCAN tests against measured cells, insulators' volumes were typically 2% too large with Pr or Nd and 1 to 2% too small with Dy to Tm, against 0.5% too large with Y, La or Lu."], "values": {"volume_Å3_per_atom": 24.48, "density_g_per_cm3": 5.57, "band_gap_eV": 1.54, "least_direct_gap_eV": 1.54, "magnetic_order_without_4f_moments": "none"}, "structure": {"origin_choice": 2, "cell": {"a": 11.109}, "sites": [["Er", "16c", 0, 0, 0], ["Cd", "8b", 0.375, 0.375, 0.375], ["S", "32e", 0.2427, 0.2427, 0.2427]], "relaxed_in": "r²SCAN+rVV10", "starting_structure": "a measured one from the Crystallography Open Database", "before_relaxation": {"space_group": "Fd-3m", "origin_choice": 2, "cell": {"a": 11.1}, "sites": [["Er", "16c", 0, 0, 0], ["Cd", "8b", 0.375, 0.375, 0.375], ["S", "32e", 0.2409, 0.2409, 0.2409]]}}, "measured": ["Measured at an unlisted temperature: a = 11.100 Å (Tomas et al., Materials Research Bulletin 13, 857, 1978; COD 1525393). The relaxed volume is 0.2% larger. In the measured cell, the relaxed fractional coordinates put every atom within 0.04 Å of its measured place."], "notes_on_the_results": {"notes": ["Relaxed Er₂CdS₄: space group Fd-3m, 14 atoms in the primitive cell, 24.48 Å³ per atom, 5.57 g/cm³", "Neighbours: Er has 6 S at 2.70 Å [ErS₆ octahedron, angles 86 to 94°]. Cd has 4 S at 2.55 Å [CdS₄ tetrahedron]. S has 1 Cd at 2.55 Å and 3 Er at 2.70 Å. The shortest Er–Er distance is 3.93 Å.", "Formation energy: −1.964 eV per atom, from hcp Er (space group P6_3/mmc), hcp Cd (space group P6_3/mmc) and orthorhombic S₈ (space group Fddd).", "Magnetism: no moments survive from a start with parallel spins. Er's 4f moment is left out, since its 4f electrons are held in the core.", "Band gap (r²SCAN+rVV10): 1.54 eV, direct, at Γ."]}, "run_times": {"this_calculation": ["Our DFT code, r²SCAN+rVV10 single point, 2 runs (14 atoms): 12 s (5×5×5 k-mesh) and 31 s (3×3×3 k-mesh, spin-polarised) on 4 vCPUs (Intel Xeon).", "Our DFT code, r²SCAN+rVV10 relaxation (14 atoms, 3×3×3 k-mesh, 4 steps): 22 s on 4 vCPUs (Intel Xeon).", "Our DFT code, r²SCAN+rVV10 single point with band energies, 2 runs (14 atoms, 3×3×3 k-mesh): 10 s (bands at 2 k-points) and 16 s (bands at 20 k-points) on 4 vCPUs (Intel Xeon).", "Together these used 6.1 vCPU-minutes."]}}